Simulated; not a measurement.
{"formula": "Sc4Pt2AuZn", "space_group": "R-3m", "property": "plasma frequency and Fermi velocity", "method": {"name": "r²SCAN", "program": "The DFT code and BoltzTraP2 26.3.1", "known_error": "In our tests on 28 metals, its plasma frequencies missed the measured ones by 13% in the median and were mostly too high, most of all in the magnets Fe and FeSn, at 1.7 and 2.6 times the measured."}, "notes": ["BoltzTraP2 interpolated the bands from 2891 irreducible k-points. The sums over the Fermi surface are at 300 K, without spin–orbit coupling. The plasma frequency is Drude's, unscreened. All electrons are taken to have one mean free path λ, which isn't calculated. Correlations that make electrons heavier are left out."], "values": {"plasma_frequency_eV": 4.48, "rms_fermi_velocity_1e5_m_per_s": 4.86, "resistivity_times_mean_free_path_1e-16_ohm_m2": 12.5, "lowest_plasma_frequency_eV": 4.11, "highest_plasma_frequency_eV": 4.65, "resistivity_times_mean_free_path_along_best_axis_1e-16_ohm_m2": 11.7, "resistivity_times_mean_free_path_along_worst_axis_1e-16_ohm_m2": 14.4}, "structure": {"cell": {"a": 4.679, "c": 23.156}, "sites": [["Sc", "6c", 0, 0, 0.1243], ["Sc", "6c", 0, 0, 0.3754], ["Pt", "6c", 0, 0, 0.2433], ["Au", "3a", 0, 0, 0], ["Zn", "3b", 0, 0, 0.5]], "relaxed_in": "r²SCAN", "starting_structure": "a calculated one from the Alexandria database"}, "ground_state": {"method": "r²SCAN", "program": "dft", "energy_above_hull_meV_per_atom": 12, "magnetic_order": "none"}, "notes_on_the_results": {"notes": ["The plasma frequency is 4.65 eV in the ab plane and 4.11 along c, with a root mean square of 4.48. On their own k-mesh, these sums have 0.59 states per eV and atom at the Fermi level.", "The resistivity times λ is 11.7 × 10⁻¹⁶ Ω m² in the ab plane and 14.4 along c, with a harmonic mean of 12.5."]}, "run_times": {"this_property": ["r²SCAN single point with band energies, 2 runs (8 atoms, 338 k-points): 11 s (bands at 58 k-points) and 16 s (bands at 144 k-points) on 4 vCPUs (AMD EPYC).", "r²SCAN single point with band energies, 8 runs (8 atoms, 338 k-points): from 11 s (bands at 320 k-points) to 30 s (bands at 1,445 k-points) on 16 vCPUs (AMD EPYC), summing to 2.6 min.", "BoltzTraP2, band interpolation and Boltzmann transport, 5 runs (8 atoms, 6 bands): from 5 s (58 irreducible k-points) to 53 s (2,891 irreducible k-points) on 4 vCPUs (AMD EPYC), summing to 79 s.", "Together these used 48 vCPU-minutes."]}}